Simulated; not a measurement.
{"material": "amorphous Si₀.₉Ti₀.₁O₁.₇₁N₀.₁₉ on 4H-SiC", "family": "amorphous insulators on GaN and silicon carbide", "design": {"channel": "4H-SiC", "host": "Si", "guest": "Ti", "share": 0.1, "nitrogen": 0.1}, "what": "one periodic stack of amorphous Si₀.₉Ti₀.₁O₁.₇₁N₀.₁₉ and 4H-SiC(0001), with two interfaces", "formula": "Ti4C120H24N8O76Si154", "method": "Quenched from the melt with the learned potential PET-MAD, and partly relaxed in r²SCAN with the channel's inner planes held. The barriers use this stack's line-up, HSE06 edges for the channel, and dielectric-dependent PBE0 edges for the vibrating glass. The channel is two mirrored halves, whose backs are capped with hydrogen and face each other across a gap.", "check_against_measurements": {"summary": "Barriers for holes were compared with 18 photoemission values from three groups, mostly of simple oxides on GaN. A change of insulator within one group's values was 0.63 eV off, against 1.03 eV for predicting no change, but among the metal oxides alone it was hardly better than predicting no change. Barriers for electrons failed the same check (1.6 eV off, no better than no change), and oxynitrides, the interface's own dipole and the other properties are unchecked.", "properties": {"barrier for holes": {"bar": "missed, with an error in a change of 0.63 eV, where 0.5 was allowed and predicting no change gives 1.03", "least_change_taken_as_resolved": "0.65 eV"}}, "failed": {"barrier for electrons": "an error in a change of 1.63 eV, against a bar of 0.50 and 1.60 for predicting no change"}}, "caveats": ["The hybrid's gaps of these glasses can miss those of real films by about 2 eV either way. Silica's is 9.9 eV against a measured 8.9 (Afanas'ev and Stesmans, 2000), and MgO's barriers on GaN are 2.3 eV for holes and 0.1 for electrons, against a measured 1.2 and 2.8 (Supardan and colleagues, 2019)."], "caution": "Some of these results are doubtful; see the notes after them.", "against_photoemission": "This very pair wasn't compared. In the check's SiO₂ on 4H-SiC, the insulator's conduction edge over the channel's valence edge is 0.13 eV above one group's measured value, and the barrier for holes is 0.88 eV above one group's measured value. Nitrogen moves the valence edge, and this design may miss by another amount.", "quench_ps": 13.8, "barriers_ev": {"electrons": 2.249, "holes": 2.009}, "r2scan_gap_at_one_k_point_ev": 1.693, "largest_force_left_ev_angstrom": 0.103, "structure_from_learned_potential": {"lattice_angstrom": [[9.228, 5.328, 0.0], [-9.228, 5.328, 0.0], [0.0, 0.0, 46.098]], "sites_fractional": [["Si", 0.0103, 0.5013, 0.5949], ["Si", 0.1703, 0.838, 0.5933], ["Si", 0.0045, 0.0003, 0.5938], ["Si", 0.1732, 0.3328, 0.5942], ["Si", 0.3332, 0.6748, 0.5948], ["Si", 0.3325, 0.1652, 0.594], ["Si", 0.4961, 0.5026, 0.5948], ["Si", 0.6662, 0.8291, 0.5954], ["Si", 0.5038, 0.0078, 0.5965], ["Si", 0.6709, 0.3468, 0.5957], ["Si", 0.8463, 0.6696, 0.5916], ["Si", 0.8393, 0.1653, 0.5957], ["C", 0.1679, 0.6706, 0.5803], ["C", 0.3386, 0.0027, 0.5803], ["C", 0.1685, 0.1668, 0.5797], ["C", 0.3334, 0.5061, 0.5807], ["C", 0.5034, 0.8386, 0.5823], ["C", 0.4989, 0.3353, 0.5819], ["C", 0.67, 0.6645, 0.5818], ["C", 0.8339, 0.9968, 0.5818], ["C", 0.6722, 0.174, 0.5837], ["C", 0.8408, 0.4993, 0.5802], ["C", 0.0055, 0.838, 0.5789], ["C", 0.0043, 0.332, 0.5817], ["Si", 0.1666, 0.6672, 0.5396], ["Si", 0.3345, 0.0004, 0.5397], ["Si", 0.1668, 0.1666, 0.5394], ["Si", 0.3331, 0.5012, 0.5398], ["Si", 0.5004, 0.8345, 0.5405], ["Si", 0.4995, 0.3335, 0.5402], ["Si", 0.6668, 0.6662, 0.5401], ["Si", 0.8332, 0.9992, 0.5402], ["Si", 0.6677, 0.1683, 0.541], ["Si", 0.8347, 0.4991, 0.5396], ["Si", 0.0011, 0.8344, 0.5389], ["Si", 0.0005, 0.3329, 0.5402], ["C", 0.1667, 0.5, 0.5263], ["C", 0.3333, 0.8333, 0.5263], ["C", 0.1667, 1.0, 0.5263], ["C", 0.3333, 0.3333, 0.5263], ["C", 0.5, 0.6667, 0.5263], ["C", 0.5, 0.1667, 0.5263], ["C", 0.6667, 0.5, 0.5263], ["C", 0.8333, 0.8333, 0.5263], ["C", 0.6667, 1.0, 0.5263], ["C", 0.8333, 0.3333, 0.5263], ["C", 0.0, 0.6667, 0.5263], ["C", 0.0, 0.1667, 0.5263], ["Si", 0.1667, 0.5, 0.4852], ["Si", 0.3333, 0.8333, 0.4852], ["Si", 0.1667, 1.0, 0.4852], ["Si", 0.3333, 0.3333, 0.4852], ["Si", 0.5, 0.6667, 0.4852], ["Si", 0.5, 0.1667, 0.4852], ["Si", 0.6667, 0.5, 0.4852], ["Si", 0.8333, 0.8333, 0.4852], ["Si", 0.6667, 1.0, 0.4852], ["Si", 0.8333, 0.3333, 0.4852], ["Si", 0.0, 0.6667, 0.4852], ["Si", 0.0, 0.1667, 0.4852], ["C", 0.1667, 0.6667, 0.4716], ["C", 0.3333, 0.0, 0.4716], ["C", 0.1667, 0.1667, 0.4716], ["C", 0.3333, 0.5, 0.4716], ["C", 0.5, 0.8333, 0.4716], ["C", 0.5, 0.3333, 0.4716], ["C", 0.6667, 0.6667, 0.4716], ["C", 0.8333, 0.0, 0.4716], ["C", 0.6667, 0.1667, 0.4716], ["C", 0.8333, 0.5, 0.4716], ["C", 0.0, 0.8333, 0.4716], ["C", 0.0, 0.3333, 0.4716], ["Si", 0.1667, 0.6667, 0.4306], ["Si", 0.3333, 0.0, 0.4306], ["Si", 0.1667, 0.1667, 0.4306], ["Si", 0.3333, 0.5, 0.4306], ["Si", 0.5, 0.8333, 0.4306], ["Si", 0.5, 0.3333, 0.4306], ["Si", 0.6667, 0.6667, 0.4306], ["Si", 0.8333, 0.0, 0.4306], ["Si", 0.6667, 0.1667, 0.4306], ["Si", 0.8333, 0.5, 0.4306], ["Si", 0.0, 0.8333, 0.4306], ["Si", 0.0, 0.3333, 0.4306], ["C", 1.0, 0.5, 0.4171], ["C", 0.1667, 0.8333, 0.4171], ["C", 0.0, 0.0, 0.4171], ["C", 0.1667, 0.3333, 0.4171], ["C", 0.3333, 0.6667, 0.4171], ["C", 0.3333, 0.1667, 0.4171], ["C", 0.5, 0.5, 0.4171], ["C", 0.6667, 0.8333, 0.4171], ["C", 0.5, 1.0, 0.4171], ["C", 0.6667, 0.3333, 0.4171], ["C", 0.8333, 0.6667, 0.4171], ["C", 0.8333, 0.1667, 0.4171], ["Si", 1.0, 0.5, 0.376], ["Si", 0.1667, 0.8333, 0.376], ["Si", 0.0, 0.0, 0.376], ["Si", 0.1667, 0.3333, 0.376], ["Si", 0.3333, 0.6667, 0.376], ["Si", 0.3333, 0.1667, 0.376], ["Si", 0.5, 0.5, 0.376], ["Si", 0.6667, 0.8333, 0.376], ["Si", 0.5, 1.0, 0.376], ["Si", 0.6667, 0.3333, 0.376], ["Si", 0.8333, 0.6667, 0.376], ["Si", 0.8333, 0.1667, 0.376], ["C", 0.1667, 0.6667, 0.3623], ["C", 0.3333, 0.0, 0.3623], ["C", 0.1667, 0.1667, 0.3623], ["C", 0.3333, 0.5, 0.3623], ["C", 0.5, 0.8333, 0.3623], ["C", 0.5, 0.3333, 0.3623], ["C", 0.6667, 0.6667, 0.3623], ["C", 0.8333, 0.0, 0.3623], ["C", 0.6667, 0.1667, 0.3623], ["C", 0.8333, 0.5, 0.3623], ["C", 0.0, 0.8333, 0.3623], ["C", 0.0, 0.3333, 0.3623], ["H", 0.1667, 0.6667, 0.3391], ["H", 0.3333, 0.0, 0.3391], ["H", 0.1667, 0.1667, 0.3391], ["H", 0.3333, 0.5, 0.3391], ["H", 0.5, 0.8333, 0.3391], ["H", 0.5, 0.3333, 0.3391], ["H", 0.6667, 0.6667, 0.3391], ["H", 0.8333, 0.0, 0.3391], ["H", 0.6667, 0.1667, 0.3391], ["H", 0.8333, 0.5, 0.3391], ["H", 0.0, 0.8333, 0.3391], ["H", 0.0, 0.3333, 0.3391], ["Si", 0.9942, 0.5026, 0.9996], ["Si", 0.1632, 0.8372, 0.0012], ["Si", 0.9994, 0.9999, 0.0006], ["Si", 0.1624, 0.3422, 0.9997], ["Si", 0.3323, 0.6701, 0.0072], ["Si", 0.3318, 0.1659, 0.9998], ["Si", 0.4907, 0.4937, 0.9975], ["Si", 0.67, 0.8393, 0.9968], ["Si", 0.4928, 0.007, 0.9988], ["Si", 0.669, 0.3424, 0.0007], ["Si", 0.8356, 0.6707, 0.9997], ["Si", 0.8284, 0.1737, 0.0011], ["C", 0.1651, 0.669, 0.0133], ["C", 0.3292, 0.0008, 0.0147], ["C", 0.1662, 0.173, 0.012], ["C", 0.3328, 0.503, 0.0141], ["C", 0.5012, 0.8396, 0.011], ["C", 0.497, 0.3347, 0.0132], ["C", 0.6616, 0.6665, 0.0102], ["C", 0.832, 0.0036, 0.0125], ["C", 0.6597, 0.1688, 0.014], ["C", 0.8335, 0.5057, 0.015], ["C", 0.998, 0.8348, 0.0153], ["C", 0.9978, 0.3379, 0.014], ["Si", 0.1655, 0.6667, 0.0553], ["Si", 0.333, 0.0009, 0.055], ["Si", 0.1665, 0.1677, 0.054], ["Si", 0.3335, 0.4998, 0.0554], ["Si", 0.5014, 0.8354, 0.0546], ["Si", 0.4998, 0.3338, 0.0543], ["Si", 0.6658, 0.6663, 0.0533], ["Si", 0.8331, 0.0001, 0.0541], ["Si", 0.6649, 0.1672, 0.0547], ["Si", 0.8333, 0.5009, 0.055], ["Si", 0.9996, 0.8334, 0.0552], ["Si", 0.9994, 0.3339, 0.0547], ["C", 0.1667, 0.5, 0.0682], ["C", 0.3333, 0.8333, 0.0682], ["C", 0.1667, 1.0, 0.0682], ["C", 0.3333, 0.3333, 0.0682], ["C", 0.5, 0.6667, 0.0682], ["C", 0.5, 0.1667, 0.0682], ["C", 0.6667, 0.5, 0.0682], ["C", 0.8333, 0.8333, 0.0682], ["C", 0.6667, 1.0, 0.0682], ["C", 0.8333, 0.3333, 0.0682], ["C", 0.0, 0.6667, 0.0682], ["C", 0.0, 0.1667, 0.0682], ["Si", 0.1667, 0.5, 0.1092], ["Si", 0.3333, 0.8333, 0.1092], ["Si", 0.1667, 1.0, 0.1092], ["Si", 0.3333, 0.3333, 0.1092], ["Si", 0.5, 0.6667, 0.1092], ["Si", 0.5, 0.1667, 0.1092], ["Si", 0.6667, 0.5, 0.1092], ["Si", 0.8333, 0.8333, 0.1092], ["Si", 0.6667, 1.0, 0.1092], ["Si", 0.8333, 0.3333, 0.1092], ["Si", 0.0, 0.6667, 0.1092], ["Si", 0.0, 0.1667, 0.1092], ["C", 0.1667, 0.6667, 0.1229], ["C", 0.3333, 0.0, 0.1229], ["C", 0.1667, 0.1667, 0.1229], ["C", 0.3333, 0.5, 0.1229], ["C", 0.5, 0.8333, 0.1229], ["C", 0.5, 0.3333, 0.1229], ["C", 0.6667, 0.6667, 0.1229], ["C", 0.8333, 0.0, 0.1229], ["C", 0.6667, 0.1667, 0.1229], ["C", 0.8333, 0.5, 0.1229], ["C", 0.0, 0.8333, 0.1229], ["C", 0.0, 0.3333, 0.1229], ["Si", 0.1667, 0.6667, 0.1639], ["Si", 0.3333, 0.0, 0.1639], ["Si", 0.1667, 0.1667, 0.1639], ["Si", 0.3333, 0.5, 0.1639], ["Si", 0.5, 0.8333, 0.1639], ["Si", 0.5, 0.3333, 0.1639], ["Si", 0.6667, 0.6667, 0.1639], ["Si", 0.8333, 0.0, 0.1639], ["Si", 0.6667, 0.1667, 0.1639], ["Si", 0.8333, 0.5, 0.1639], ["Si", 0.0, 0.8333, 0.1639], ["Si", 0.0, 0.3333, 0.1639], ["C", 1.0, 0.5, 0.1774], ["C", 0.1667, 0.8333, 0.1774], ["C", 0.0, 0.0, 0.1774], ["C", 0.1667, 0.3333, 0.1774], ["C", 0.3333, 0.6667, 0.1774], ["C", 0.3333, 0.1667, 0.1774], ["C", 0.5, 0.5, 0.1774], ["C", 0.6667, 0.8333, 0.1774], ["C", 0.5, 1.0, 0.1774], ["C", 0.6667, 0.3333, 0.1774], ["C", 0.8333, 0.6667, 0.1774], ["C", 0.8333, 0.1667, 0.1774], ["Si", 1.0, 0.5, 0.2185], ["Si", 0.1667, 0.8333, 0.2185], ["Si", 0.0, 0.0, 0.2185], ["Si", 0.1667, 0.3333, 0.2185], ["Si", 0.3333, 0.6667, 0.2185], ["Si", 0.3333, 0.1667, 0.2185], ["Si", 0.5, 0.5, 0.2185], ["Si", 0.6667, 0.8333, 0.2185], ["Si", 0.5, 1.0, 0.2185], ["Si", 0.6667, 0.3333, 0.2185], ["Si", 0.8333, 0.6667, 0.2185], ["Si", 0.8333, 0.1667, 0.2185], ["C", 0.1667, 0.6667, 0.2322], ["C", 0.3333, 0.0, 0.2322], ["C", 0.1667, 0.1667, 0.2322], ["C", 0.3333, 0.5, 0.2322], ["C", 0.5, 0.8333, 0.2322], ["C", 0.5, 0.3333, 0.2322], ["C", 0.6667, 0.6667, 0.2322], ["C", 0.8333, 0.0, 0.2322], ["C", 0.6667, 0.1667, 0.2322], ["C", 0.8333, 0.5, 0.2322], ["C", 0.0, 0.8333, 0.2322], ["C", 0.0, 0.3333, 0.2322], ["H", 0.1667, 0.6667, 0.2554], ["H", 0.3333, 0.0, 0.2554], ["H", 0.1667, 0.1667, 0.2554], ["H", 0.3333, 0.5, 0.2554], ["H", 0.5, 0.8333, 0.2554], ["H", 0.5, 0.3333, 0.2554], ["H", 0.6667, 0.6667, 0.2554], ["H", 0.8333, 0.0, 0.2554], ["H", 0.6667, 0.1667, 0.2554], ["H", 0.8333, 0.5, 0.2554], ["H", 0.0, 0.8333, 0.2554], ["H", 0.0, 0.3333, 0.2554], ["O", 0.6313, 0.2881, 0.8702], ["O", 0.9639, 0.4206, 0.7148], ["O", 0.8368, 0.1491, 0.7352], ["Si", 0.8075, 0.165, 0.7693], ["Si", 0.9511, 0.6839, 0.8824], ["Si", 0.5758, 0.3378, 0.8978], ["O", 0.085, 0.8274, 0.7754], ["N", 0.5417, 0.8394, 0.7365], ["Si", 0.6874, 0.775, 0.6628], ["O", 0.0437, 0.5046, 0.6301], ["O", 0.7458, 0.8853, 0.8487], ["O", 0.5097, 0.1223, 0.8231], ["Si", 0.9703, 0.132, 0.7982], ["Si", 0.7581, 0.5767, 0.7331], ["N", 0.0757, 0.1677, 0.8283], ["O", 0.1164, 0.8029, 0.8746], ["O", 0.5029, 0.0263, 0.6318], ["Si", 0.7445, 0.3885, 0.7845], ["O", 0.0404, 0.8814, 0.8271], ["O", 0.3357, 0.1497, 0.9647], ["O", 0.8267, 0.7168, 0.8718], ["O", 0.2106, 0.2344, 0.9274], ["O", 0.7213, 0.6423, 0.6643], ["N", 0.8988, 0.0935, 0.9283], ["Si", 0.3308, 0.4236, 0.6517], ["O", 0.1275, 0.3107, 0.7282], ["O", 0.9244, 0.536, 0.8675], ["Si", 0.298, 0.3954, 0.9416], ["Si", 0.834, 0.0973, 0.664], ["Si", 0.9698, 0.5537, 0.6969], ["O", 0.673, 0.3958, 0.6302], ["O", 0.0267, 0.9964, 0.6292], ["O", 0.9213, 0.642, 0.7182], ["Ti", 0.0219, 0.8444, 0.9424], ["O", 0.3922, 0.9523, 0.8675], ["O", 0.8442, 0.3393, 0.9194], ["Si", 0.7038, 0.7622, 0.8735], ["Si", 0.529, 0.0557, 0.6667], ["Si", 0.1826, 0.5904, 0.6525], ["N", 0.7766, 0.3727, 0.8201], ["O", 0.6973, 0.4835, 0.9126], ["O", 0.0014, 0.9731, 0.9661], ["Si", 0.9438, 0.4803, 0.8363], ["O", 0.6508, 0.4455, 0.7101], ["Si", 0.419, 0.9502, 0.8327], ["O", 0.0532, 0.2116, 0.883], ["O", 0.5202, 0.8812, 0.8261], ["O", 0.9779, 0.2722, 0.7812], ["O", 0.8562, 0.6822, 0.9643], ["O", 0.6539, 0.038, 0.9239], ["N", 0.7807, 0.0435, 0.7976], ["O", 0.1266, 0.6472, 0.6799], ["O", 0.162, 0.0339, 0.7377], ["Si", 0.5025, 0.3178, 0.6969], ["O", 0.2743, 0.4277, 0.858], ["O", 0.2702, 0.8549, 0.816], ["O", 0.6959, 0.1101, 0.6741], ["Si", 0.6943, 0.9798, 0.8297], ["O", 0.6481, 0.8072, 0.6304], ["O", 0.2527, 0.5029, 0.669], ["O", 0.2823, 0.9775, 0.9168], ["O", 0.5603, 0.7191, 0.6866], ["Ti", 0.3117, 0.3781, 0.7177], ["Ti", 0.8316, 0.4864, 0.9395], ["O", 0.0235, 0.3867, 0.8421], ["Si", 0.4446, 0.882, 0.7171], ["Ti", 0.2881, 0.0484, 0.7101], ["Si", 0.8082, 0.1873, 0.9326], ["Si", 0.1065, 0.3023, 0.8533], ["O", 0.3106, 0.1427, 0.6294], ["O", 0.239, 0.0783, 0.8606], ["O", 0.4697, 0.0087, 0.9635], ["O", 0.7028, 0.2347, 0.7696], ["O", 0.4714, 0.5058, 0.63], ["O", 0.43, 0.5512, 0.732], ["Si", 0.4025, 0.484, 0.882], ["Si", 0.1007, 0.7892, 0.8087], ["O", 0.7023, 0.8187, 0.906], ["O", 0.1963, 0.326, 0.6292], ["O", 0.8141, 0.9389, 0.6713], ["O", 0.8854, 0.6681, 0.6256], ["O", 0.0245, 0.6181, 0.8147], ["O", 0.171, 0.9892, 0.6776], ["Si", 0.1261, 0.9959, 0.7711], ["O", 0.5194, 0.2091, 0.9215], ["O", 0.4446, 0.36, 0.8867], ["O", 0.3476, 0.5075, 0.9142], ["O", 0.6767, 0.8542, 0.9614], ["O", 0.8572, 0.1509, 0.6304], ["O", 0.4368, 0.8953, 0.6823], ["O", 0.9675, 0.2132, 0.6832], ["O", 0.4443, 0.4582, 0.9627], ["Si", 0.7792, 0.5458, 0.6485], ["O", 0.3172, 0.6885, 0.6301], ["O", 0.1742, 0.8582, 0.6287], ["O", 0.6866, 0.3731, 0.9662], ["O", 0.3369, 0.9301, 0.7305], ["O", 0.8146, 0.2005, 0.9676], ["Si", 0.5682, 0.7102, 0.7224], ["O", 0.5401, 0.6283, 0.8691], ["Si", 0.7298, 0.9381, 0.9298], ["Si", 0.1532, 0.0577, 0.8298], ["Si", 0.6584, 0.2257, 0.8411], ["O", 0.7265, 0.1226, 0.8494], ["O", 0.3917, 0.256, 0.7264], ["Si", 0.2551, 0.9583, 0.8812], ["O", 0.1589, 0.8384, 0.9659], ["O", 0.239, 0.0893, 0.7981], ["O", 0.036, 0.9646, 0.9101], ["O", 0.7124, 0.7025, 0.7313], ["O", 0.9631, 0.6749, 0.9176], ["O", 0.8534, 0.4885, 0.6707], ["O", 0.9952, 0.0272, 0.7768], ["Si", 0.4026, 0.0825, 0.9413], ["Si", 0.9708, 0.272, 0.7157], ["N", 0.4773, 0.1592, 0.6851], ["Si", 0.1693, 0.9968, 0.643], ["Si", 0.0533, 0.1258, 0.9122], ["O", 0.1761, 0.3841, 0.965], ["N", 0.7529, 0.5195, 0.767], ["O", 0.9861, 0.5138, 0.9652], ["N", 0.3872, 0.3673, 0.6803]]}, "structure_after_r2scan": {"lattice_angstrom": [[9.228, 5.328, 0.0], [-9.228, 5.328, 0.0], [0.0, 0.0, 46.098]], "sites_fractional": [["Si", 0.0095, 0.4982, 0.5949], ["Si", 0.1691, 0.8346, 0.5932], ["Si", 0.0036, 0.9976, 0.5936], ["Si", 0.1724, 0.3295, 0.5939], ["Si", 0.3322, 0.6706, 0.5949], ["Si", 0.3315, 0.1618, 0.5939], ["Si", 0.4957, 0.4995, 0.5945], ["Si", 0.6654, 0.8256, 0.5955], ["Si", 0.5027, 0.0038, 0.5964], ["Si", 0.6698, 0.3429, 0.5954], ["Si", 0.845, 0.6663, 0.5918], ["Si", 0.8378, 0.1618, 0.5958], ["C", 0.1674, 0.6677, 0.5804], ["C", 0.338, 0.9998, 0.5803], ["C", 0.1678, 0.1641, 0.5796], ["C", 0.3329, 0.5032, 0.5806], ["C", 0.5026, 0.8353, 0.5825], ["C", 0.4981, 0.3322, 0.5817], ["C", 0.6695, 0.6621, 0.5816], ["C", 0.8328, 0.9941, 0.5818], ["C", 0.6713, 0.1709, 0.5837], ["C", 0.8399, 0.4967, 0.5801], ["C", 0.0041, 0.8347, 0.579], ["C", 0.003, 0.3288, 0.5818], ["Si", 0.1665, 0.6668, 0.5397], ["Si", 0.3344, 0.9999, 0.5398], ["Si", 0.1666, 0.1661, 0.5394], ["Si", 0.3329, 0.5008, 0.5399], ["Si", 0.5002, 0.8338, 0.5406], ["Si", 0.4992, 0.3328, 0.5402], ["Si", 0.6668, 0.6657, 0.5401], ["Si", 0.8331, 0.9986, 0.5403], ["Si", 0.6676, 0.1678, 0.541], ["Si", 0.8347, 0.4986, 0.5397], ["Si", 0.0009, 0.8338, 0.539], ["Si", 0.0002, 0.3323, 0.5403], ["C", 0.1667, 0.5, 0.5263], ["C", 0.3333, 0.8333, 0.5263], ["C", 0.1667, 1.0, 0.5263], ["C", 0.3333, 0.3333, 0.5263], ["C", 0.5, 0.6667, 0.5263], ["C", 0.5, 0.1667, 0.5263], ["C", 0.6667, 0.5, 0.5263], ["C", 0.8333, 0.8333, 0.5263], ["C", 0.6667, 1.0, 0.5263], ["C", 0.8333, 0.3333, 0.5263], ["C", 0.0, 0.6667, 0.5263], ["C", 0.0, 0.1667, 0.5263], ["Si", 0.1667, 0.5, 0.4852], ["Si", 0.3333, 0.8333, 0.4852], ["Si", 0.1667, 1.0, 0.4852], ["Si", 0.3333, 0.3333, 0.4852], ["Si", 0.5, 0.6667, 0.4852], ["Si", 0.5, 0.1667, 0.4852], ["Si", 0.6667, 0.5, 0.4852], ["Si", 0.8333, 0.8333, 0.4852], ["Si", 0.6667, 1.0, 0.4852], ["Si", 0.8333, 0.3333, 0.4852], ["Si", 0.0, 0.6667, 0.4852], ["Si", 0.0, 0.1667, 0.4852], ["C", 0.1667, 0.6667, 0.4716], ["C", 0.3333, 0.0, 0.4716], ["C", 0.1667, 0.1667, 0.4716], ["C", 0.3333, 0.5, 0.4716], ["C", 0.5, 0.8333, 0.4716], ["C", 0.5, 0.3333, 0.4716], ["C", 0.6667, 0.6667, 0.4716], ["C", 0.8333, 0.0, 0.4716], ["C", 0.6667, 0.1667, 0.4716], ["C", 0.8333, 0.5, 0.4716], ["C", 0.0, 0.8333, 0.4716], ["C", 0.0, 0.3333, 0.4716], ["Si", 0.1667, 0.6667, 0.4306], ["Si", 0.3333, 0.0, 0.4306], ["Si", 0.1667, 0.1667, 0.4306], ["Si", 0.3333, 0.5, 0.4306], ["Si", 0.5, 0.8333, 0.4306], ["Si", 0.5, 0.3333, 0.4306], ["Si", 0.6667, 0.6667, 0.4306], ["Si", 0.8333, 0.0, 0.4306], ["Si", 0.6667, 0.1667, 0.4306], ["Si", 0.8333, 0.5, 0.4306], ["Si", 0.0, 0.8333, 0.4306], ["Si", 0.0, 0.3333, 0.4306], ["C", 1.0, 0.5, 0.4171], ["C", 0.1667, 0.8333, 0.4171], ["C", 0.0, 0.0, 0.4171], ["C", 0.1667, 0.3333, 0.4171], ["C", 0.3333, 0.6667, 0.4171], ["C", 0.3333, 0.1667, 0.4171], ["C", 0.5, 0.5, 0.4171], ["C", 0.6667, 0.8333, 0.4171], ["C", 0.5, 1.0, 0.4171], ["C", 0.6667, 0.3333, 0.4171], ["C", 0.8333, 0.6667, 0.4171], ["C", 0.8333, 0.1667, 0.4171], ["Si", 1.0, 0.5, 0.376], ["Si", 0.1667, 0.8333, 0.376], ["Si", 0.0, 0.0, 0.376], ["Si", 0.1667, 0.3333, 0.376], ["Si", 0.3333, 0.6667, 0.376], ["Si", 0.3333, 0.1667, 0.376], ["Si", 0.5, 0.5, 0.376], ["Si", 0.6667, 0.8333, 0.376], ["Si", 0.5, 1.0, 0.376], ["Si", 0.6667, 0.3333, 0.376], ["Si", 0.8333, 0.6667, 0.376], ["Si", 0.8333, 0.1667, 0.376], ["C", 0.1667, 0.6667, 0.3623], ["C", 0.3333, 0.0, 0.3623], ["C", 0.1667, 0.1667, 0.3623], ["C", 0.3333, 0.5, 0.3623], ["C", 0.5, 0.8333, 0.3623], ["C", 0.5, 0.3333, 0.3623], ["C", 0.6667, 0.6667, 0.3623], ["C", 0.8333, 0.0, 0.3623], ["C", 0.6667, 0.1667, 0.3623], ["C", 0.8333, 0.5, 0.3623], ["C", 0.0, 0.8333, 0.3623], ["C", 0.0, 0.3333, 0.3623], ["H", 0.1667, 0.6667, 0.3391], ["H", 0.3333, 0.0, 0.3391], ["H", 0.1667, 0.1667, 0.3391], ["H", 0.3333, 0.5, 0.3391], ["H", 0.5, 0.8333, 0.3391], ["H", 0.5, 0.3333, 0.3391], ["H", 0.6667, 0.6667, 0.3391], ["H", 0.8333, 0.0, 0.3391], ["H", 0.6667, 0.1667, 0.3391], ["H", 0.8333, 0.5, 0.3391], ["H", 0.0, 0.8333, 0.3391], ["H", 0.0, 0.3333, 0.3391], ["Si", 0.994, 0.4993, 0.9996], ["Si", 0.1632, 0.8344, 0.0011], ["Si", 0.9982, 0.9963, 0.0002], ["Si", 0.1618, 0.3391, 0.9995], ["Si", 0.3317, 0.6672, 0.0069], ["Si", 0.3324, 0.1626, 0.9995], ["Si", 0.4902, 0.4907, 0.9976], ["Si", 0.6692, 0.8358, 0.9969], ["Si", 0.493, 0.0031, 0.999], ["Si", 0.6685, 0.3391, 0.0005], ["Si", 0.8341, 0.6671, 0.9995], ["Si", 0.8277, 0.1694, 0.0009], ["C", 0.1645, 0.6664, 0.0135], ["C", 0.3293, 0.9982, 0.0147], ["C", 0.1662, 0.17, 0.0116], ["C", 0.3321, 0.5005, 0.014], ["C", 0.501, 0.8364, 0.0114], ["C", 0.4968, 0.3319, 0.0132], ["C", 0.661, 0.6638, 0.0104], ["C", 0.8316, 0.0009, 0.0127], ["C", 0.6602, 0.1663, 0.014], ["C", 0.8329, 0.5029, 0.015], ["C", 0.9974, 0.8319, 0.0152], ["C", 0.9969, 0.3344, 0.0138], ["Si", 0.1654, 0.6662, 0.0552], ["Si", 0.3328, 0.0004, 0.0549], ["Si", 0.1664, 0.1671, 0.0537], ["Si", 0.3334, 0.4995, 0.0553], ["Si", 0.5011, 0.8346, 0.0546], ["Si", 0.4998, 0.3332, 0.0541], ["Si", 0.6657, 0.6656, 0.0532], ["Si", 0.8331, 0.9996, 0.054], ["Si", 0.6648, 0.1668, 0.0545], ["Si", 0.8332, 0.5004, 0.0549], ["Si", 0.9994, 0.8329, 0.0551], ["Si", 0.9991, 0.3332, 0.0545], ["C", 0.1667, 0.5, 0.0682], ["C", 0.3333, 0.8333, 0.0682], ["C", 0.1667, 1.0, 0.0682], ["C", 0.3333, 0.3333, 0.0682], ["C", 0.5, 0.6667, 0.0682], ["C", 0.5, 0.1667, 0.0682], ["C", 0.6667, 0.5, 0.0682], ["C", 0.8333, 0.8333, 0.0682], ["C", 0.6667, 1.0, 0.0682], ["C", 0.8333, 0.3333, 0.0682], ["C", 0.0, 0.6667, 0.0682], ["C", 0.0, 0.1667, 0.0682], ["Si", 0.1667, 0.5, 0.1092], ["Si", 0.3333, 0.8333, 0.1092], ["Si", 0.1667, 1.0, 0.1092], ["Si", 0.3333, 0.3333, 0.1092], ["Si", 0.5, 0.6667, 0.1092], ["Si", 0.5, 0.1667, 0.1092], ["Si", 0.6667, 0.5, 0.1092], ["Si", 0.8333, 0.8333, 0.1092], ["Si", 0.6667, 1.0, 0.1092], ["Si", 0.8333, 0.3333, 0.1092], ["Si", 0.0, 0.6667, 0.1092], ["Si", 0.0, 0.1667, 0.1092], ["C", 0.1667, 0.6667, 0.1229], ["C", 0.3333, 0.0, 0.1229], ["C", 0.1667, 0.1667, 0.1229], ["C", 0.3333, 0.5, 0.1229], ["C", 0.5, 0.8333, 0.1229], ["C", 0.5, 0.3333, 0.1229], ["C", 0.6667, 0.6667, 0.1229], ["C", 0.8333, 0.0, 0.1229], ["C", 0.6667, 0.1667, 0.1229], ["C", 0.8333, 0.5, 0.1229], ["C", 0.0, 0.8333, 0.1229], ["C", 0.0, 0.3333, 0.1229], ["Si", 0.1667, 0.6667, 0.1639], ["Si", 0.3333, 0.0, 0.1639], ["Si", 0.1667, 0.1667, 0.1639], ["Si", 0.3333, 0.5, 0.1639], ["Si", 0.5, 0.8333, 0.1639], ["Si", 0.5, 0.3333, 0.1639], ["Si", 0.6667, 0.6667, 0.1639], ["Si", 0.8333, 0.0, 0.1639], ["Si", 0.6667, 0.1667, 0.1639], ["Si", 0.8333, 0.5, 0.1639], ["Si", 0.0, 0.8333, 0.1639], ["Si", 0.0, 0.3333, 0.1639], ["C", 1.0, 0.5, 0.1774], ["C", 0.1667, 0.8333, 0.1774], ["C", 0.0, 0.0, 0.1774], ["C", 0.1667, 0.3333, 0.1774], ["C", 0.3333, 0.6667, 0.1774], ["C", 0.3333, 0.1667, 0.1774], ["C", 0.5, 0.5, 0.1774], ["C", 0.6667, 0.8333, 0.1774], ["C", 0.5, 1.0, 0.1774], ["C", 0.6667, 0.3333, 0.1774], ["C", 0.8333, 0.6667, 0.1774], ["C", 0.8333, 0.1667, 0.1774], ["Si", 1.0, 0.5, 0.2185], ["Si", 0.1667, 0.8333, 0.2185], ["Si", 0.0, 0.0, 0.2185], ["Si", 0.1667, 0.3333, 0.2185], ["Si", 0.3333, 0.6667, 0.2185], ["Si", 0.3333, 0.1667, 0.2185], ["Si", 0.5, 0.5, 0.2185], ["Si", 0.6667, 0.8333, 0.2185], ["Si", 0.5, 1.0, 0.2185], ["Si", 0.6667, 0.3333, 0.2185], ["Si", 0.8333, 0.6667, 0.2185], ["Si", 0.8333, 0.1667, 0.2185], ["C", 0.1667, 0.6667, 0.2322], ["C", 0.3333, 0.0, 0.2322], ["C", 0.1667, 0.1667, 0.2322], ["C", 0.3333, 0.5, 0.2322], ["C", 0.5, 0.8333, 0.2322], ["C", 0.5, 0.3333, 0.2322], ["C", 0.6667, 0.6667, 0.2322], ["C", 0.8333, 0.0, 0.2322], ["C", 0.6667, 0.1667, 0.2322], ["C", 0.8333, 0.5, 0.2322], ["C", 0.0, 0.8333, 0.2322], ["C", 0.0, 0.3333, 0.2322], ["H", 0.1667, 0.6667, 0.2554], ["H", 0.3333, 0.0, 0.2554], ["H", 0.1667, 0.1667, 0.2554], ["H", 0.3333, 0.5, 0.2554], ["H", 0.5, 0.8333, 0.2554], ["H", 0.5, 0.3333, 0.2554], ["H", 0.6667, 0.6667, 0.2554], ["H", 0.8333, 0.0, 0.2554], ["H", 0.6667, 0.1667, 0.2554], ["H", 0.8333, 0.5, 0.2554], ["H", 0.0, 0.8333, 0.2554], ["H", 0.0, 0.3333, 0.2554], ["O", 0.6282, 0.2699, 0.8699], ["O", 0.9563, 0.4029, 0.7147], ["O", 0.8358, 0.1315, 0.7356], ["Si", 0.8095, 0.1466, 0.7701], ["Si", 0.9553, 0.6686, 0.8828], ["Si", 0.577, 0.3239, 0.8975], ["O", 0.0885, 0.8082, 0.7755], ["N", 0.5387, 0.8239, 0.7365], ["Si", 0.6858, 0.7654, 0.6627], ["O", 0.0436, 0.4992, 0.6301], ["O", 0.7512, 0.8711, 0.8499], ["O", 0.5112, 0.1005, 0.8232], ["Si", 0.9729, 0.1123, 0.7987], ["Si", 0.7537, 0.5586, 0.7334], ["N", 0.0817, 0.1511, 0.8285], ["O", 0.1206, 0.7872, 0.8755], ["O", 0.502, 0.0178, 0.6319], ["Si", 0.7439, 0.3705, 0.785], ["O", 0.0469, 0.863, 0.8274], ["O", 0.3392, 0.1433, 0.9645], ["O", 0.8323, 0.7029, 0.8721], ["O", 0.2095, 0.2251, 0.9289], ["O", 0.7199, 0.6329, 0.6646], ["N", 0.8971, 0.0813, 0.9272], ["Si", 0.3319, 0.4162, 0.6512], ["O", 0.1231, 0.2955, 0.7282], ["O", 0.9284, 0.5206, 0.8678], ["Si", 0.2972, 0.3885, 0.9417], ["Si", 0.8303, 0.0866, 0.6638], ["Si", 0.9661, 0.5389, 0.6971], ["O", 0.6726, 0.3903, 0.6299], ["O", 0.0258, 0.9929, 0.629], ["O", 0.9175, 0.6257, 0.7188], ["Ti", 0.0173, 0.8331, 0.9429], ["O", 0.3947, 0.9294, 0.8675], ["O", 0.8442, 0.3275, 0.9195], ["Si", 0.7087, 0.7469, 0.8743], ["Si", 0.525, 0.0418, 0.6667], ["Si", 0.1816, 0.5813, 0.6527], ["N", 0.7779, 0.354, 0.8205], ["O", 0.7009, 0.4719, 0.9115], ["O", 0.9963, 0.9656, 0.9659], ["Si", 0.9455, 0.4621, 0.8367], ["O", 0.647, 0.428, 0.7102], ["Si", 0.4217, 0.9283, 0.8327], ["O", 0.0617, 0.1997, 0.8832], ["O", 0.5234, 0.8598, 0.8264], ["O", 0.9806, 0.2519, 0.7815], ["O", 0.8525, 0.6745, 0.9641], ["O", 0.6521, 0.0232, 0.9234], ["N", 0.7831, 0.0256, 0.7982], ["O", 0.1243, 0.6336, 0.6807], ["O", 0.1603, 0.0191, 0.7382], ["Si", 0.4985, 0.3042, 0.6963], ["O", 0.2793, 0.4143, 0.8574], ["O", 0.274, 0.833, 0.8157], ["O", 0.6914, 0.0955, 0.6748], ["Si", 0.6968, 0.9612, 0.8303], ["O", 0.6463, 0.7994, 0.6305], ["O", 0.253, 0.4938, 0.669], ["O", 0.2907, 0.9684, 0.9164], ["O", 0.5589, 0.7079, 0.6866], ["Ti", 0.306, 0.366, 0.7163], ["Ti", 0.8316, 0.4748, 0.9392], ["O", 0.0239, 0.3672, 0.8426], ["Si", 0.4409, 0.8659, 0.7171], ["Ti", 0.2834, 0.0338, 0.7099], ["Si", 0.8061, 0.1734, 0.9321], ["Si", 0.1115, 0.2865, 0.8531], ["O", 0.3089, 0.1374, 0.6293], ["O", 0.2461, 0.061, 0.8604], ["O", 0.4709, 0.0005, 0.9638], ["O", 0.7058, 0.2176, 0.7702], ["O", 0.4721, 0.5022, 0.6297], ["O", 0.4256, 0.5365, 0.7313], ["Si", 0.4043, 0.4704, 0.8819], ["Si", 0.1046, 0.7697, 0.8087], ["O", 0.7071, 0.8016, 0.9072], ["O", 0.1968, 0.3221, 0.6288], ["O", 0.8128, 0.9291, 0.6711], ["O", 0.8838, 0.6626, 0.6258], ["O", 0.0266, 0.598, 0.8147], ["O", 0.1661, 0.9818, 0.6775], ["Si", 0.1276, 0.9761, 0.7714], ["O", 0.5253, 0.2004, 0.9221], ["O", 0.4436, 0.3446, 0.8874], ["O", 0.3465, 0.4958, 0.9136], ["O", 0.6742, 0.8461, 0.9616], ["O", 0.8522, 0.1442, 0.6306], ["O", 0.4337, 0.8808, 0.6822], ["O", 0.9645, 0.2013, 0.6831], ["O", 0.4428, 0.4527, 0.963], ["Si", 0.779, 0.5385, 0.6485], ["O", 0.3153, 0.681, 0.6304], ["O", 0.1725, 0.8535, 0.6287], ["O", 0.6857, 0.3664, 0.9661], ["O", 0.3331, 0.9145, 0.73], ["O", 0.8127, 0.1877, 0.9672], ["Si", 0.5659, 0.6954, 0.7223], ["O", 0.5449, 0.614, 0.8697], ["Si", 0.7293, 0.9249, 0.9296], ["Si", 0.1584, 0.0398, 0.8298], ["Si", 0.6585, 0.2058, 0.8413], ["O", 0.7261, 0.1032, 0.85], ["O", 0.3833, 0.2427, 0.7251], ["Si", 0.2615, 0.9419, 0.8813], ["O", 0.1588, 0.8344, 0.9658], ["O", 0.2431, 0.0708, 0.7981], ["O", 0.0406, 0.9544, 0.9109], ["O", 0.7074, 0.6836, 0.7314], ["O", 0.9649, 0.6626, 0.9182], ["O", 0.8529, 0.4801, 0.6705], ["O", 0.994, 0.0017, 0.7784], ["Si", 0.405, 0.0736, 0.9414], ["Si", 0.966, 0.2559, 0.7159], ["N", 0.4725, 0.1439, 0.6854], ["Si", 0.1674, 0.992, 0.6429], ["Si", 0.0554, 0.1148, 0.9128], ["O", 0.176, 0.3816, 0.9648], ["N", 0.7484, 0.4997, 0.7673], ["O", 0.9869, 0.5085, 0.9651], ["N", 0.3875, 0.3562, 0.6791]]}, "definitions": "The barrier for holes is the channel's valence edge less the insulator's, and that for electrons is the insulator's conduction edge less the channel's. By our own rule, the glass's valence edge passes over one filled level for every 20 anions, which in oxides usually puts it 0.2 to 0.7 eV under the highest, and with nitrogen can put it further. Its conduction edge passes over up to as many empty levels that are spread over fewer than ten atoms.", "notes_on_the_results": {"known_limit": "Against 12 measured cases on GaN and SiC, ten of this method's conduction edges were within about 0.8 eV, as often high as low. MgO's was about 3 eV too low, and that of an oxide of Al and Ti 1.5 eV too high. So a change in the barrier for electrons between insulators was no better than predicting none. "}, "run_times": ["r²SCAN and HSE06 on the channel's crystal (8 atoms): 8 s on 16 vCPUs (Intel Xeon).", "melt, quench and vibrations of the glass with PET-MAD, 6 runs (116 atoms): 2,760 to 3,113 s each on 4 vCPUs (AMD EPYC).", "r²SCAN relaxation of the glass in the DFT code, 6 runs (116 atoms): 142 to 260 s each on 16 vCPUs (AMD EPYC).", "levels of the glass in the DFT code, once with HSE06 and twice with dielectric-dependent PBE0, 6 runs (116 atoms): 180 to 379 s each on 16 vCPUs (AMD EPYC, Intel Xeon).", "melt and quench of the insulator on the channel with PET-MAD, 10 runs (290 atoms): 681 to 2,404 s each on 16 vCPUs (AMD EPYC, Intel Xeon).", "r²SCAN relaxation of the stack in the DFT code, 10 runs (386 atoms): 150 to 489 s each on 16 vCPUs (AMD EPYC, Intel Xeon)."]}